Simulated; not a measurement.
{"formula": "LaMgCu2Al", "space_group": "I-4m2", "property": "orbital make-up of the electronic states", "method": {"name": "r²SCAN, with Löwdin's projections of the states", "program": "our DFT code", "known_error": "In our tests on 61 crystals, our DFT code and VASP agreed within 0.05 eV on a centre and 1 point on a share nine times in ten, but another choice of orbitals often changes a share by 10 to 60% of itself, and typically moves a centre by 0.1 eV, or by 0.3 for an early metal's d and 0.7 for a metal's p."}, "notes": ["Our DFT code projects the states on free atoms' orbitals, made orthogonal by Löwdin's method, and our own script averages over energy, so counts and shares are approximate.", "A shell's centre is the mean energy of the middle 80% of its filled states, over all its element's atoms, and its marks are the means around their 10% and 90% points. Its count includes its share of the bonds, so a formally empty shell has one too.", "Energies are from the Fermi level, and states are counted down to −12 eV, or −17 for La 5d and Al 3p. A shell may have gaps between its marks, so its centre is a mean and needn't be a level. Weight in a distant band can pull a mark far out, and the centre too.", "Densities of states are of both spins, and are converged to about 5%, except beside narrow peaks and in dips. Those at the Fermi level are averaged over about 0.1 eV, so beside a steep edge they take in its tail.", "The rest of the states lies in shells that aren't named, such as most elements' outer s, or in no orbital, as between the atoms. Most metals' empty p shells aren't projected on, so their neighbours' counts and shares take in part of that weight.", "The d shell of La is wide enough to take in part of the neighbours' states, so its weight in the filled states and at the Fermi level can be too high.", "The f shell of La is empty in the free atom, so its count is mixed in from other states, and its weight in the filled states and at the Fermi level depends much on the projection."], "values": {"filled_shells": {"La 5d": {"electrons_per_atom": 2.4, "centre_eV": -2.0, "lower_mark_eV": -4.9, "upper_mark_eV": -0.2}, "La 4f": {"electrons_per_atom": 0.2, "centre_eV": -1.52, "lower_mark_eV": -3.7, "upper_mark_eV": -0.1}, "Cu 3d": {"electrons_per_atom": 9.7, "centre_eV": -3.22, "lower_mark_eV": -3.7, "upper_mark_eV": -2.6}, "Al 3p": {"electrons_per_atom": 2.8, "centre_eV": -2.36, "lower_mark_eV": -5.1, "upper_mark_eV": -0.3}}, "states_at_the_fermi_level_per_eV_per_atom": 0.88, "mean_states_per_eV_per_atom_in_ranges_from_the_fermi_level": {"−1.5 to 0 eV": 0.54, "−0.3 to 0 eV": 0.74, "0 to 0.3 eV": 0.81, "0 to 1.5 eV": 0.5}, "shares_at_the_fermi_level_percent": {"La 5d": 35, "Al 3p": 29, "Cu 3d": 6, "La 4f": 3, "the rest": 26}, "states_at_the_fermi_level_per_eV_per_atom_of_its_element": {"La 5d": 1.57, "La 4f": 0.14, "Cu 3d": 0.14, "Al 3p": 1.3}}, "structure": {"cell": {"a": 4.201, "c": 11.211}, "sites": [["La", "2a", 0, 0, 0], ["Mg", "2c", 0, 0.5, 0.25], ["Cu", "4e", 0, 0, 0.3885], ["Al", "2d", 0, 0.5, 0.75]], "relaxed_in": "r²SCAN", "starting_structure": "a calculated one from the Alexandria database"}, "ground_state": {"method": "r²SCAN", "program": "our DFT code", "energy_above_hull_meV_per_atom": 65, "magnetic_order": "none"}, "notes_on_the_results": {"notes": ["Within 1.5 eV of the Fermi level the density of states, per eV and atom and averaged over about 0.1 eV, is highest (0.90) at +0.05 eV. It stays above half of that from −1.33 to +0.83 eV. Within 1.5 eV of the Fermi level it is lowest (0.24) at +1.10 eV."]}, "run_times": {"this_property": ["Our DFT code, r²SCAN single point with density of states (5 atoms, 9×9×9 k-mesh, 17×17×17 k-mesh for the density of states): 62 s on 4 vCPUs (AMD EPYC)."]}}